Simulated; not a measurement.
{"formula": "Rb2Ni3Se4", "space_group": "Fddd", "property": "band gap under pressure", "method": {"name": "r²SCAN, from cells of slightly less and more volume with the shape and atoms relaxed, at 0 K", "program": "dft", "known_error": "In our tests of r²SCAN on nine mostly stiff crystals without moments, the gap's dE/d ln V was on average 1.0 eV from the measured one and its dE/dP 7 meV per GPa, though a soft crystal's error per GPa can be many times that."}, "caution": "Some of these results are doubtful; see the notes after them.", "structure": {"origin_choice": 2, "cell": {"a": 6.056, "b": 10.578, "c": 28.05}, "sites": [["Rb", "16g", 0.125, 0.125, 0.5478], ["Ni", "8a", 0.125, 0.125, 0.125], ["Ni", "16g", 0.125, 0.125, 0.3746], ["Se", "32h", 0.1224, 0.2913, 0.0706]], "relaxed_in": "r²SCAN", "starting_structure": "a calculated one from the Materials Project"}, "values": {"gap_slope_with_pressure_meV_per_GPa": -9.6, "gap_slope_with_log_volume_eV": 0.19, "least_direct_gap_slope_with_log_volume_eV": 0.18, "hydrostatic_bulk_modulus_GPa": 20.2}, "ground_state": {"method": "r²SCAN", "program": "dft", "energy_above_hull_meV_per_atom": 0, "band_gap_eV": 0.74, "magnetic_order": "none"}, "notes_on_the_results": {"notes": ["With 2% less and more volume (steps of 0.02 in ln V), and the shape and atoms relaxed, the pressure changes by +0.43 and −0.37 GPa, which is a bulk modulus of 20.2 GPa. Each 1% of volume changes a by 0.11%, b by 0.14% and c by 0.75%.", "The r²SCAN gap changes by −4 meV when squeezed and by +4 meV when stretched, so dE/d ln V is 0.19 eV and dE/dP is −9.6 meV per GPa.", "The least direct gap changes by −3 meV when squeezed and by +4 meV when stretched, so its dE/d ln V is 0.18 eV and its dE/dP is −9.1 meV per GPa.", "A slope of under 1 eV in the volume is within the method's error, so even its sign is unsure.", "The remaining notes are on the crystal's structure and ground state.", "At its size, the gap in r²SCAN is typically 20 to 40% too narrow, by our tests, and can be under half the real one."]}, "run_times": {"this_property": ["r²SCAN relaxation in a fixed cell, 6 runs (18 atoms, 96 k-points): from 9 s (1 step) to 22 s (4 steps) on 16 vCPUs (AMD EPYC), summing to 1.7 min.", "r²SCAN single point with band energies, 3 runs (18 atoms, 75 k-points): from 13 s (bands at 35 k-points) to 18 s (bands at 47 k-points) on 16 vCPUs (AMD EPYC), summing to 44 s.", "Together these used 39 vCPU-minutes."]}}